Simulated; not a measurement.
{"series": "A free film of a compound in the phase tetragonal (P4₂/nmc) with (100) faces, 8 layers of cations thick, in a 1×2 cell, at its crystal's own lattice, bare", "what_changes": "the compound", "about": "These values are gathered from the members' own records, and the series may have further members that aren't given here. A pair of members is compared in the methods that have both. The methods disagree on it if two put it in opposite orders, each by more than any stated margin, and it's otherwise too close to tell if one is within that margin. Signs are counted likewise. A percentage is null where the mean size is within the margin. Agreement between methods doesn't show that they're right.", "quantities": [{"quantity": "the mean surface energy of its two faces, in J/m²", "methods_and_checks": ["Single points, in VASP unless another code is named, on r²SCAN+rVV10 structures that the learned potential PET-MAD searched, at 0 K with static nuclei. One-shot HSE06 is HSE06's energy and levels on r²SCAN+rVV10's orbitals, without self-consistency. r²SCAN+rVV10's bare surface energies, as means over Wulff shapes, against 17 measured on oxides, nearly all by calorimetry on powders: 28% off on average (our mark is 25%), and 7 are too large in size; the changes between them are 79% off (mark 50%), and 37 of 49 go the right way. This missed our marks. The measurements disagree too: monoclinic ZrO2 has 3.45 J/m² by its heat of solution (Radha et al., 2009), and 1.93 by that of adsorbing water (Drazin and Castro, 2015). r²SCAN+rVV10's shifts of the outer atoms, against 18 from diffraction on TiO2, Al2O3, MgO and ZnO: 64% off on average (our mark is 40%), and 12 are too large in size; 16 of 18 have the right sign. This missed our marks. A search with twice the effort, from another seed, found a lower form, by over 0.02 J/m², in 0 of 40 bare films that keep their phase. The largest gain was 0.00 J/m², or 0% of their mean surface energy. The records give the forms so found, but a film with no such start may have missed as much."], "members": [{"member": "HfO2", "note": "A film that we count as having left this phase is 0.28 J/m² lower in r²SCAN+rVV10. Any faces with which it leaves its phase are passed over, so its faces needn't be those that it has at other thicknesses.", "r²SCAN+rVV10": 1.923, "r²SCAN": 1.655, "PBEsol": 1.543, "LDA": 1.813, "one-shot HSE06": 1.522}, {"member": "ZrO2", "note": "A film that we count as having left this phase is 0.22 J/m² lower in r²SCAN+rVV10. Any faces with which it leaves its phase are passed over, so its faces needn't be those that it has at other thicknesses.", "r²SCAN+rVV10": 1.805, "r²SCAN": 1.558, "PBEsol": 1.464, "LDA": 1.728, "one-shot HSE06": 1.46}, {"member": "Hf0.5Zr0.5O2", "note": "A film that we count as having left this phase is 0.25 J/m² lower in r²SCAN+rVV10. Any faces with which it leaves its phase are passed over, so its faces needn't be those that it has at other thicknesses.", "r²SCAN+rVV10": 1.856, "r²SCAN": 1.599, "PBEsol": 1.499, "LDA": 1.765, "one-shot HSE06": 1.485}], "agreement": {"margin": 0.02, "all methods": {"on_each_member's_sign": {"agree": 3, "disagree": 0}, "on_each_pair's_order": {"agree": 3, "disagree": 0}}, "r²SCAN against r²SCAN+rVV10": {"on_each_member's_sign": {"agree": 3, "disagree": 0}, "on_each_pair's_order": {"agree": 3, "disagree": 0}, "mean_difference": -0.257, "mean_absolute_difference_as_percent_of_the_mean_size": 13.8, "mean_absolute_difference_in_changes_between_members_as_percent_of_their_mean_size": 17.8}, "PBEsol against r²SCAN+rVV10": {"on_each_member's_sign": {"agree": 3, "disagree": 0}, "on_each_pair's_order": {"agree": 3, "disagree": 0}, "mean_difference": -0.359, "mean_absolute_difference_as_percent_of_the_mean_size": 19.3, "mean_absolute_difference_in_changes_between_members_as_percent_of_their_mean_size": 33.1}, "LDA against r²SCAN+rVV10": {"on_each_member's_sign": {"agree": 3, "disagree": 0}, "on_each_pair's_order": {"agree": 3, "disagree": 0}, "mean_difference": -0.0927, "mean_absolute_difference_as_percent_of_the_mean_size": 5.0, "mean_absolute_difference_in_changes_between_members_as_percent_of_their_mean_size": 28.0}, "one-shot HSE06 against r²SCAN+rVV10": {"on_each_member's_sign": {"agree": 3, "disagree": 0}, "on_each_pair's_order": {"agree": 3, "disagree": 0}, "mean_difference": -0.372, "mean_absolute_difference_as_percent_of_the_mean_size": 20.0, "mean_absolute_difference_in_changes_between_members_as_percent_of_their_mean_size": 47.5}}}, {"quantity": "the film's energy over the compound's usual crystal, in meV per cation", "methods_and_checks": ["Single points, in VASP unless another code is named, on r²SCAN+rVV10 structures that the learned potential PET-MAD searched, at 0 K with static nuclei. One-shot HSE06 is HSE06's energy and levels on r²SCAN+rVV10's orbitals, without self-consistency. r²SCAN+rVV10's bare surface energies, as means over Wulff shapes, against 17 measured on oxides, nearly all by calorimetry on powders: 28% off on average (our mark is 25%), and 7 are too large in size; the changes between them are 79% off (mark 50%), and 37 of 49 go the right way. This missed our marks. The measurements disagree too: monoclinic ZrO2 has 3.45 J/m² by its heat of solution (Radha et al., 2009), and 1.93 by that of adsorbing water (Drazin and Castro, 2015). r²SCAN+rVV10's shifts of the outer atoms, against 18 from diffraction on TiO2, Al2O3, MgO and ZnO: 64% off on average (our mark is 40%), and 12 are too large in size; 16 of 18 have the right sign. This missed our marks. A search with twice the effort, from another seed, found a lower form, by over 0.02 J/m², in 0 of 40 bare films that keep their phase. The largest gain was 0.00 J/m², or 0% of their mean surface energy. The records give the forms so found, but a film with no such start may have missed as much."], "members": [{"member": "HfO2", "note": "A film that we count as having left this phase is 0.28 J/m² lower in r²SCAN+rVV10. Any faces with which it leaves its phase are passed over, so its faces needn't be those that it has at other thicknesses.", "r²SCAN+rVV10": 679.4, "r²SCAN": 622.2, "PBEsol": 577.4, "LDA": 634.7, "one-shot HSE06": 592.2}, {"member": "ZrO2", "note": "A film that we count as having left this phase is 0.22 J/m² lower in r²SCAN+rVV10. Any faces with which it leaves its phase are passed over, so its faces needn't be those that it has at other thicknesses.", "r²SCAN+rVV10": 587.6, "r²SCAN": 534.7, "PBEsol": 506.1, "LDA": 559.1, "one-shot HSE06": 522.7}, {"member": "Hf0.5Zr0.5O2", "note": "A film that we count as having left this phase is 0.25 J/m² lower in r²SCAN+rVV10. Any faces with which it leaves its phase are passed over, so its faces needn't be those that it has at other thicknesses.", "r²SCAN+rVV10": 631.8, "r²SCAN": 576.4, "PBEsol": 540.4, "LDA": 595.3, "one-shot HSE06": 555.3}], "agreement": {"margin": 3.0, "all methods": {"on_each_member's_sign": {"agree": 3, "disagree": 0}, "on_each_pair's_order": {"agree": 3, "disagree": 0}}, "r²SCAN against r²SCAN+rVV10": {"on_each_member's_sign": {"agree": 3, "disagree": 0}, "on_each_pair's_order": {"agree": 3, "disagree": 0}, "mean_difference": -55.2, "mean_absolute_difference_as_percent_of_the_mean_size": 8.7, "mean_absolute_difference_in_changes_between_members_as_percent_of_their_mean_size": 4.7}, "PBEsol against r²SCAN+rVV10": {"on_each_member's_sign": {"agree": 3, "disagree": 0}, "on_each_pair's_order": {"agree": 3, "disagree": 0}, "mean_difference": -91.6, "mean_absolute_difference_as_percent_of_the_mean_size": 14.5, "mean_absolute_difference_in_changes_between_members_as_percent_of_their_mean_size": 22.3}, "LDA against r²SCAN+rVV10": {"on_each_member's_sign": {"agree": 3, "disagree": 0}, "on_each_pair's_order": {"agree": 3, "disagree": 0}, "mean_difference": -36.6, "mean_absolute_difference_as_percent_of_the_mean_size": 5.8, "mean_absolute_difference_in_changes_between_members_as_percent_of_their_mean_size": 17.6}, "one-shot HSE06 against r²SCAN+rVV10": {"on_each_member's_sign": {"agree": 3, "disagree": 0}, "on_each_pair's_order": {"agree": 3, "disagree": 0}, "mean_difference": -76.2, "mean_absolute_difference_as_percent_of_the_mean_size": 12.0, "mean_absolute_difference_in_changes_between_members_as_percent_of_their_mean_size": 24.3}}}, {"quantity": "the film's gap, in eV", "methods_and_checks": ["Single points, in VASP unless another code is named, on r²SCAN+rVV10 structures that the learned potential PET-MAD searched, at 0 K with static nuclei. One-shot HSE06 is HSE06's energy and levels on r²SCAN+rVV10's orbitals, without self-consistency. The crystals' ionisation energies in HSE06, one-shot or self-consistent, against 9 from photoemission on oxides and GaN: 7% off on average (our mark is 10%), and 3 are too large in size; the changes between them are 71% off (mark 50%), and 24 of 27 go the right way. This missed our marks. A search with twice the effort, from another seed, found a lower form, by over 0.02 J/m², in 0 of 40 bare films that keep their phase. The largest gain was 0.00 J/m², or 0% of their mean surface energy. The records give the forms so found, but a film with no such start may have missed as much. One-shot gaps are wider than self-consistent ones by 10% in TiO2, 32% in CeO2, and within 5% of them in our other compounds that had both."], "members": [{"member": "HfO2", "note": "A film that we count as having left this phase is 0.28 J/m² lower in r²SCAN+rVV10. Any faces with which it leaves its phase are passed over, so its faces needn't be those that it has at other thicknesses.", "r²SCAN+rVV10": 3.75, "one-shot HSE06": 4.94}, {"member": "ZrO2", "note": "A film that we count as having left this phase is 0.22 J/m² lower in r²SCAN+rVV10. Any faces with which it leaves its phase are passed over, so its faces needn't be those that it has at other thicknesses.", "r²SCAN+rVV10": 3.51, "one-shot HSE06": 4.7}, {"member": "Hf0.5Zr0.5O2", "note": "A film that we count as having left this phase is 0.25 J/m² lower in r²SCAN+rVV10. Any faces with which it leaves its phase are passed over, so its faces needn't be those that it has at other thicknesses.", "r²SCAN+rVV10": 3.5, "one-shot HSE06": 4.7}], "agreement": {"margin": 0.05, "one-shot HSE06 against r²SCAN+rVV10": {"on_each_member's_sign": {"agree": 3, "disagree": 0}, "on_each_pair's_order": {"agree": 2, "disagree": 0, "too_close_to_tell": 1}, "mean_difference": 1.19, "mean_absolute_difference_as_percent_of_the_mean_size": 33.3, "mean_absolute_difference_in_changes_between_members_as_percent_of_their_mean_size": 4.0}}}, {"quantity": "the crystal's ionisation energy through the film's faces, as their mean, in eV", "methods_and_checks": ["Single points, in VASP unless another code is named, on r²SCAN+rVV10 structures that the learned potential PET-MAD searched, at 0 K with static nuclei. One-shot HSE06 is HSE06's energy and levels on r²SCAN+rVV10's orbitals, without self-consistency. The crystals' ionisation energies in HSE06, one-shot or self-consistent, against 9 from photoemission on oxides and GaN: 7% off on average (our mark is 10%), and 3 are too large in size; the changes between them are 71% off (mark 50%), and 24 of 27 go the right way. This missed our marks. A search with twice the effort, from another seed, found a lower form, by over 0.02 J/m², in 0 of 40 bare films that keep their phase. The largest gain was 0.00 J/m², or 0% of their mean surface energy. The records give the forms so found, but a film with no such start may have missed as much. One-shot gaps are wider than self-consistent ones by 10% in TiO2, 32% in CeO2, and within 5% of them in our other compounds that had both."], "members": [{"member": "HfO2", "note": "A film that we count as having left this phase is 0.28 J/m² lower in r²SCAN+rVV10. Any faces with which it leaves its phase are passed over, so its faces needn't be those that it has at other thicknesses.", "r²SCAN+rVV10": 7.03, "one-shot HSE06": 7.74}, {"member": "ZrO2", "note": "A film that we count as having left this phase is 0.22 J/m² lower in r²SCAN+rVV10. Any faces with which it leaves its phase are passed over, so its faces needn't be those that it has at other thicknesses.", "r²SCAN+rVV10": 6.88, "one-shot HSE06": 7.6}, {"member": "Hf0.5Zr0.5O2", "note": "A film that we count as having left this phase is 0.25 J/m² lower in r²SCAN+rVV10. Any faces with which it leaves its phase are passed over, so its faces needn't be those that it has at other thicknesses.", "r²SCAN+rVV10": 6.93, "one-shot HSE06": 7.63}], "agreement": {"margin": 0.05, "one-shot HSE06 against r²SCAN+rVV10": {"on_each_member's_sign": {"agree": 3, "disagree": 0}, "on_each_pair's_order": {"agree": 2, "disagree": 0, "too_close_to_tell": 1}, "mean_difference": 0.71, "mean_absolute_difference_as_percent_of_the_mean_size": 10.2, "mean_absolute_difference_in_changes_between_members_as_percent_of_their_mean_size": 13.3}}}, {"quantity": "the mean surface stress, in N/m", "methods_and_checks": ["Single points, in VASP unless another code is named, on r²SCAN+rVV10 structures that the learned potential PET-MAD searched, at 0 K with static nuclei. One-shot HSE06 is HSE06's energy and levels on r²SCAN+rVV10's orbitals, without self-consistency. It hasn't been checked against measurements. A search with twice the effort, from another seed, found a lower form, by over 0.02 J/m², in 0 of 40 bare films that keep their phase. The largest gain was 0.00 J/m², or 0% of their mean surface energy. The records give the forms so found, but a film with no such start may have missed as much."], "members": [{"member": "HfO2", "note": "A film that we count as having left this phase is 0.28 J/m² lower in r²SCAN+rVV10. Any faces with which it leaves its phase are passed over, so its faces needn't be those that it has at other thicknesses.", "r²SCAN+rVV10": 4.62}, {"member": "ZrO2", "note": "A film that we count as having left this phase is 0.22 J/m² lower in r²SCAN+rVV10. Any faces with which it leaves its phase are passed over, so its faces needn't be those that it has at other thicknesses.", "r²SCAN+rVV10": 4.0}, {"member": "Hf0.5Zr0.5O2", "note": "A film that we count as having left this phase is 0.25 J/m² lower in r²SCAN+rVV10. Any faces with which it leaves its phase are passed over, so its faces needn't be those that it has at other thicknesses.", "r²SCAN+rVV10": 4.11}]}]}